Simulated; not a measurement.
{"formula": "TiCo", "space_group": "Pm-3m", "property": "Bader charges", "method": {"name": "r²SCAN, with Bader's analysis of the density", "program": "our DFT code", "known_error": "In our tests on over 100 crystals, our DFT code's and VASP's mean charges of an element differed by 0.01 e in the median, and by about 0.3 e at most, in perchlorates, where our DFT code's match a calculation with all the electrons."}, "notes": ["A Bader charge is not an oxidation state: in a salt it's usually smaller, and in an alloy it also counts how the atoms share the space.", "Our own script averages the atoms' charges, and gives any maximum of the density on a bond between two like atoms of a non-metal or metalloid to those atoms.", "Electrons between the atoms, as in an electride, count as an atom's unless the density has a maximum there.", "The remaining notes are on the crystal's structure and ground state.", "r²SCAN can give a metal moments that are too large, or that the real one lacks, and can choose the wrong order."], "structure": {"cell": {"a": 2.988}, "sites": [["Ti", "1a", 0, 0, 0], ["Co", "1b", 0.5, 0.5, 0.5]], "relaxed_in": "r²SCAN", "starting_structure": "a calculated one from the Open Quantum Materials Database"}, "values": {"mean_charges_e": {"Ti": 1.32, "Co": -1.32}, "mean_basin_volumes_Å3": {"Ti": 9.9, "Co": 16.8}}, "ground_state": {"method": "r²SCAN", "program": "our DFT code", "energy_above_hull_meV_per_atom": 0, "magnetic_order": "ferromagnetic"}, "notes_on_the_results": {"notes": ["The remaining notes are on the crystal's structure and ground state.", "The crystal's relaxation began in space group Pmma with 4 atoms in the primitive cell, and ended within 0.03 Å of the higher symmetry of space group Pm-3m."]}, "run_times": {"this_property": ["Our DFT code, r²SCAN single point with Bader charges (4 atoms, 3,872 k-points, spin-polarised): 1.9 min on 4 vCPUs (Intel Xeon)."]}}